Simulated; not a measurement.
{"formula": "Ag7ZnF12", "space_group": "R-3", "property": "orbital make-up of the electronic states", "method": {"name": "r²SCAN, with Löwdin's projections of the states", "program": "our DFT code", "known_error": "In our tests on 61 crystals, our DFT code and VASP agreed within 0.05 eV on a centre and 1 point on a share nine times in ten, but another choice of orbitals often changes a share by 10 to 60% of itself, and typically moves a centre by 0.1 eV, or by 0.3 for an early metal's d and 0.7 for a metal's p."}, "notes": ["Our DFT code projects the states on free atoms' orbitals, made orthogonal by Löwdin's method, and our own script averages over energy, so counts and shares are approximate.", "A shell's centre is the mean energy of the middle 80% of its filled states, over all its element's atoms, and its marks are the means around their 10% and 90% points. Its count includes its share of the bonds, so a formally empty shell has one too.", "What a shell has below the lowest energy that is counted, as in the 2s bands of N, O and F, is left out, so its count can be short.", "In our tests against measurement (in arXiv:1505.05245 and arXiv:2007.11150), r²SCAN put the d states of Zn and Cd 1.6 to 3.2 eV too high.", "Energies are from the Fermi level, and states are counted down to −12 eV, or −17 for Zn 3d. A shell may have gaps between its marks, so its centre is a mean and needn't be a level. Weight in a distant band can pull a mark far out, and the centre too.", "Densities of states are of both spins, and are converged to about 5%, except beside narrow peaks and in dips. Those at the Fermi level are averaged over about 0.1 eV, so beside a steep edge they take in its tail.", "The rest of the states lies in shells that aren't named, such as most elements' outer s, or in no orbital, as between the atoms. Most metals' empty p shells aren't projected on, so their neighbours' counts and shares take in part of that weight.", "The remaining notes are on the crystal's structure and ground state.", "Without a U, r²SCAN can turn an insulating oxide or halide with moments into a metal.", "r²SCAN can give a metal moments that are too large, or that the real one lacks, and can choose the wrong order."], "structure": {"cell": {"a": 15.496, "c": 5.872}, "sites": [["Ag", "3a", 0, 0, 0], ["Ag", "18f", 0.0764, 0.246, 0.5065], ["Zn", "3b", 0, 0, 0.5], ["F", "18f", 0.0463, 0.603, 0.0212], ["F", "18f", 0.0461, 0.9235, 0.6989]], "relaxed_in": "r²SCAN", "starting_structure": "a calculated one from the Alexandria database"}, "values": {"filled_shells": {"Ag 4d": {"electrons_per_atom": 9.6, "centre_eV": -2.17, "lower_mark_eV": -4.7, "upper_mark_eV": -1.0}, "Zn 3d": {"electrons_per_atom": 10.0, "centre_eV": -4.43, "lower_mark_eV": -5.7, "upper_mark_eV": -2.2}, "F 2p": {"electrons_per_atom": 5.7, "centre_eV": -4.11, "lower_mark_eV": -5.8, "upper_mark_eV": -1.6}}, "states_at_the_fermi_level_per_eV_per_atom": 0.29, "mean_states_per_eV_per_atom_in_ranges_from_the_fermi_level": {"−1.5 to 0 eV": 0.7, "−0.3 to 0 eV": 0.38, "0 to 0.3 eV": 0.19, "0 to 1.5 eV": 0.1}, "shares_at_the_fermi_level_percent": {"Ag 4d": 66, "F 2p": 31, "the rest": 4}, "states_at_the_fermi_level_per_eV_per_atom_of_its_element": {"Ag 4d": 0.54, "Zn 3d": 0.007, "F 2p": 0.15}}, "ground_state": {"method": "r²SCAN", "program": "our DFT code", "energy_above_hull_meV_per_atom": 94, "magnetic_order": "ferromagnetic"}, "notes_on_the_results": {"notes": ["Within 1.5 eV of the Fermi level the density of states, per eV and atom and averaged over about 0.1 eV, is highest (1.98) at −1.40 eV. It stays above half of that from −2.58 to −1.27 eV, which reaches beyond those 1.5 eV. Within 1.5 eV of the Fermi level it is lowest (0.000) at +1.35 eV.", "The remaining notes are on the crystal's structure and ground state.", "The ground state's Fermi level lies about 0.6 eV below a gap of about 1.4 eV, with 3 holes between them for every 20 atoms."]}, "run_times": {"this_property": ["Our DFT code, r²SCAN single point with density of states (20 atoms, 7×7×7 k-mesh, 12×12×12 k-mesh for the density of states, spin-polarised): 4.1 min on 16 vCPUs (AMD EPYC)."]}}